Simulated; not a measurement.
{"formula": "C4H14F6N8S2Si", "space_group": "P-1", "property": "effective masses", "method": {"name": "r²SCAN+rVV10 without spin–orbit coupling or phonons, as the bare bands' conductivity masses, averaged over each edge's carriers at 300 K", "program": "The DFT code and BoltzTraP2 26.3.1"}, "notes": ["A carrier's mass is the harmonic mean over directions.", "The distance to the next band is the least at one k-point, among the states within 0.1 eV of the edge.", "A density-of-states mass gives the effective density of states at 300 K, and can lie under the conductivity mass where a band isn't parabolic.", "Values are capped at 50 mₑ. A heavier mass is only rough, and the interpolation's noise can make it far too light.", "Coordinates of k are in the reciprocal axes of the conventional cell.", "The remaining notes are on the crystal's structure and ground state.", "In a crystal of molecules, the gap in r²SCAN+rVV10 was typically 35 to 45% narrower than by G₀W₀ in our tests."], "caution": "Some of these results are doubtful; see the notes after them.", "structure": {"cell": {"a": 6.341, "b": 7.251, "c": 7.852, "alpha": 84.44, "beta": 83.69, "gamma": 67.62}, "sites": [["Si", "1a", 0, 0, 0], ["C", "2i", 0.3347, 0.3794, 0.8156], ["C", "2i", 0.4868, 0.77, 0.4613], ["N", "2i", 0.1662, 0.5323, 0.7524], ["N", "2i", 0.2907, 0.9094, 0.5184], ["N", "2i", 0.3632, 0.3566, 0.9816], ["N", "2i", 0.4876, 0.2361, 0.7149], ["H", "2i", 0.0687, 0.6448, 0.8277], ["H", "2i", 0.1513, 0.5422, 0.6233], ["H", "2i", 0.1873, 1.01, 0.4353], ["H", "2i", 0.2657, 0.9342, 0.6455], ["H", "2i", 0.2689, 0.4709, 0.0557], ["H", "2i", 0.3806, 0.8676, 0.2223], ["H", "2i", 0.4981, 0.2443, 0.0321], ["S", "2i", 0.321, 0.3758, 0.4036], ["F", "2i", 0.0919, 0.7569, 0.068], ["F", "2i", 0.1058, 0.0517, 0.1732], ["F", "2i", 0.2547, 0.9588, 0.8848]], "relaxed_in": "r²SCAN+rVV10", "starting_structure": "a measured one from the Crystallography Open Database"}, "values": {"electron_mass_mₑ": 2.7, "electron_masses_by_direction_mₑ": {"at 6° from c": 1.2, "at 8° from [1−10]": 3.5, "at 8° from [110]": 49}, "electron_density_of_states_mass_mₑ": 5.4, "effective_density_of_conduction_states_at_300_K_per_cm3": 3.2e+20, "conduction_bottom_at": "near k = (0.35, 0.29, 0.5)", "distance_to_the_next_conduction_band_eV": 0.11, "hole_mass_mₑ": 25, "hole_masses_by_direction_mₑ": {"at 4° from c": 12, "at 12° from a": 38, "at 6° from the normal to the ac plane": "over 50"}, "hole_density_of_states_mass_mₑ": 16, "effective_density_of_valence_states_at_300_K_per_cm3": 1.7e+21, "valence_top_at": "zone-boundary point k = (0.5, 0, 0)", "distance_to_the_next_valence_band_eV": 0.0}, "ground_state": {"method": "r²SCAN+rVV10", "program": "dft", "energy_above_hull_meV_per_atom": 40, "magnetic_order": "none"}, "notes_on_the_results": {"notes": ["Holes, whose edge lies at the zone-boundary point k = (0.5, 0, 0): 12.2 mₑ at 4° from c, 37.6 at 12° from a and 83 at 6° from the normal to the ac plane, with a harmonic mean of 24.9. Their density-of-states mass, with all bands and valleys, is 16.3 mₑ. At the edge's own wavevector, the next band lies 0.35 eV lower. Among the states within 0.1 eV of the edge, that vertical distance falls to zero.", "HSE06 puts the conduction bottom at zone-boundary point k = (0.5, 0.5, 0.5), so the electrons' masses may differ from these.", "HSE06 puts the valence top at zone-boundary point k = (0.5, 0.5, 0.5), so the holes' masses may differ from these."], "on_the_method": {"known_error": "We have no test on crystals of molecules or on bands as narrow as its holes', whose masses depend strongly on the functional, and whose real carriers often hop as small polarons."}}, "run_times": {"this_property": ["r²SCAN+rVV10 single point with band energies, 6 runs (35 atoms, 36 k-points): from 5 s (bands at 1 k-point) to 25 s (bands at 320 k-points) on 16 vCPUs (AMD EPYC), summing to 91 s.", "BoltzTraP2, band interpolation and Boltzmann transport (35 atoms, 5 bands, 366 irreducible k-points): 8 s on 4 vCPUs (AMD EPYC).", "Together these used 25 vCPU-minutes."]}}